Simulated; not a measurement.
{"film": "amorphous Ga–Zn oxide (Ga:Zn = 5:1)", "defect": "one added H", "method": "Plane-wave PAW DFT in VASP 6.6.1, with the potentials In_d, Ga_d_GW, Zn, O and H, at 450 eV, in a periodic amorphous cell of about 72 metal atoms, made self-consistent at the one k-point (¼, ¼, ¼). Each run begins with a rough one in PBEsol, which in a charged cell gives a BRMIX warning, as it starts from neutral atoms. Every run is a single point at a structure that r²SCAN relaxed in our DFT code, in a cell that a learned potential had quenched. A defect's structure is a minimum from a search about one site. It needn't be the lowest there, nor its charge the stable one. The cell has one defect for about 100 O, and a uniform background cancels any charge. Its O are matched to the perfect film's by the least movement, which also names any vacant site, and a distance from the defect is from the nearest of that site and its H. r²SCAN and LAK are meta-GGAs, and HSE06 is a screened hybrid. A shift is a core electron's binding energy, as XPS sees it, less its element's mean in the perfect cell. An initial-state shift has no hole, and is that of the depth of r²SCAN's 1s level, for the metals too. A shift with the hole comes from the cost in total energy of taking an electron from one atom's O 1s, In 3d, Ga 2p or Zn 2p shell and out of the cell, while the valence electrons relax, without spin, and the atoms and the other core electrons are held. That cost less the 1s level's depth is set against its mean over eight O, or two atoms of that metal, drawn at random from the perfect cell, and the difference is added to the initial-state shift. A defect's cell is aligned with the perfect one on the levels of the half of the atoms that lie furthest from the defect. The atoms described are any hydroxyl's O, the nearest metal to any H on metal and, where electrons are trapped, the nearby metal or pair of metals whose spheres gain most s electrons in r²SCAN. Beside an H, those must also match the metals that hold the electrons in our DFT code. If that leaves no O or no metal, the most changed one is added, which is that within 4 Å whose 1s level the defect moves most, up or down. In, Ga and Zn count as bonded to O within 2.65, 2.35 and 2.5 Å, and to H within 2.45, 2.2 and 2.25, and H to O within 1.3.", "film's_making": "The film is modelled by 8 cubic, periodic and stoichiometric cells of 174 atoms, with no surface and no hydrogen of their own. A learned potential cooled each from a melt, at 10 K/ps from 1,900 to 700 K, at no pressure. r²SCAN relaxed the cells to zero pressure, though a cube keeps a shear stress of about 1 GPa, and aged them: it put a vacancy (neutral, and +2) or a proton at each O, or a hydride beside each metal atom, relaxed, undid that and relaxed again, and kept any form that was over 0.04 eV lower with no O–O or metal–metal bond. A wider search can still find lower ones. A sputtered or ALD film isn't made so, and its structure may differ.", "known_errors": "An initial-state shift can have the wrong sign beside a defect: in our first 450 or so defects, r²SCAN's hole added 0.4 to 1.0 eV at a hydroxyl, and took 0.3 to 1.0 eV from a metal with trapped electrons, 0.2 ± 0.1 from a hydride's metal and 0.1 ± 0.2 from an O beside a vacancy. Beside a charged defect that was alone, with no free carriers, the shifts would be roughly 0.2 eV higher for each positive charge and lower for each negative one, which can be 100% of them, and that isn't added. The few drawn atoms leave the zero of the shifts with a hole unsure by about 0.04 eV, or 8% of a shift of 0.5 eV. In five defects' cells, a cutoff of 600 eV or four k-points moved r²SCAN's shifts by at most 0.01 eV, or 2% of their mean size. Between gases, such shifts were within about 5% of those of PySCF with all electrons, though each metal had only two or three gases. No larger cell was tried, and no second code has repeated a film.", "lab_check": "Against hydroxyls' measured O 1s shifts in eight crystalline hydroxides and oxyhydroxides, r²SCAN's were 14% (0.16 eV) off on average, mostly too small, which passes our bar of 25%. LAK's and HSE06's were 12% off. In amorphous InGaZnO₄, ZnGa₂O₄ and ZnAl₂O₄, seven separations of O 1s from a metal's line, less the same in that metal's own oxide, were 92% (0.23 eV) off in r²SCAN, which misses that bar, though the sources themselves scatter by 0.1 to 0.3 eV. The shifts of metal–metal bonds in GaSe and InSe had the right sign and were 33% too small, but are too few for a test. No shift at a vacancy or a hydride was checked.", "series": "XPS shifts: added H atoms in amorphous Ga–Zn oxide (Ga:Zn = 5:1)", "cell": {"name": "cell 2, site 131", "atoms_with_no_defect": "Ga60 Zn12 O102", "side_Å": 12.89, "film's_density_g/cm³": 5.2}, "charge": "−1", "hydrogen_is": "H on metal", "atoms_within_4_Å_of_the_defect_or_described_below,_by_their_numbers_in_this_cell,_xyz_in_Å": "H 174: 0.00 0.00 0.00; Ga 50: 1.04 -1.32 0.01; Ga 44: 0.49 0.86 1.70; O 131: 1.93 -0.37 1.38; O 116: -0.10 1.92 -1.53; O 122: -1.36 1.51 1.42; O 130: -0.40 -2.32 0.85; Ga 9: -1.56 1.98 -0.37; O 125: 1.98 -0.99 -1.68; O 139: 1.30 2.37 0.79; O 78: -0.61 -1.30 -2.50; Zn 68: -0.89 0.65 -2.73; Ga 35: 1.60 2.41 -1.01; O 87: -0.09 -0.35 3.14; O 100: -2.58 0.97 -1.60; Ga 3: -0.48 -2.05 2.65; O 83: -3.04 -1.81 -0.12; O 119: 1.92 -3.09 0.09; Ga 52: 1.11 -1.64 -3.19; Zn 62: -1.86 -3.28 -0.24; Ga 40: -3.37 -0.70 -1.58; O 118: 3.25 1.59 -1.39; Ga 15: 3.68 -0.21 -1.23; O 98: 0.90 1.97 3.26", "about_this_form": ["This form came from a search for H on metal, which usually isn't the lowest at this charge: in r²SCAN a hydroxyl beside a metal–metal bond is often lower."], "atoms": [{"line": "O 1s of atom 131", "is": "the most changed O within 4 Å", "neighbours_(and_how_many_O_each_metal_has)": "Ga at 1.88 Å (4 O), Ga at 1.92 Å (5 O), Zn at 1.93 Å (5 O)", "from_the_defect_Å": 2.4, "in_the_perfect_film": "Ga at 1.84 Å (4 O), Ga at 1.89 Å (5 O), Zn at 2.07 Å (4 O)", "moved_from_there_Å": 0.32, "initial-state_shift_in_r²SCAN_eV": -0.78, "of_which_the_change_from_the_perfect_film_eV": -0.73, "shift_with_the_hole_eV": {"r²SCAN": -0.97, "LAK": -0.98, "HSE06": -1.02}}, {"line": "Ga 2p of atom 50", "is": "the nearest metal to an H on metal", "neighbours": "O at 1.88, 1.94, 1.97 and 1.98 Å; H at 1.68 Å; nearest metal Ga at 2.81 Å", "from_the_defect_Å": 1.68, "in_the_perfect_film": "O at 1.83, 1.84, 1.87 and 1.88 Å; nearest metal Ga at 3.00 Å", "moved_from_there_Å": 0.23, "initial-state_shift_in_r²SCAN_eV": -0.11, "of_which_the_change_from_the_perfect_film_eV": -0.4, "shift_with_the_hole_eV": {"r²SCAN": -0.3, "LAK": -0.25, "HSE06": -0.31}}], "other_atoms_within_4_Å": {"columns": "the atom (and its neighbours), its distance from the defect in Å, its initial-state shift in r²SCAN, and the change in that from the perfect film, in eV", "rows": ["Ga 44 (5 O and 1 H, was 5 O) 1.97 -0.21 -0.23", "O 116 (Ga2Zn) 2.46 0.04 -0.31", "O 122 (Ga3) 2.48 0.33 -0.36", "O 130 (Ga3Zn, was Ga2Zn) 2.50 -0.30 -0.43", "Ga 9 (4 O) 2.55 0.34 -0.20", "O 125 (Ga3) 2.78 0.27 -0.39", "O 139 (Ga3) 2.81 0.00 -0.10", "O 78 (Ga2Zn) 2.88 -0.04 -0.09", "Zn 68 (4 O) 2.94 0.24 -0.15", "Ga 35 (4 O) 3.07 0.08 -0.08", "O 87 (Ga3) 3.16 0.04 -0.09", "O 100 (Ga2Zn2) 3.18 0.36 -0.11", "Ga 3 (4 O) 3.39 -0.05 -0.25", "O 83 (Ga2Zn) 3.54 -0.15 0.05", "O 119 (Ga3) 3.64 -0.09 -0.50", "Ga 52 (4 O) 3.76 0.06 -0.09", "Zn 62 (4 O) 3.78 0.26 -0.02", "Ga 40 (4 O) 3.79 0.16 -0.02", "O 118 (Ga3) 3.88 0.36 -0.06", "Ga 15 (4 O) 3.89 0.11 -0.19", "O 98 (Ga4) 3.92 -0.27 -0.14"]}, "initial-state_shifts_in_r²SCAN_of_the_cell's_102_O": {"mean_change_from_the_perfect_film_of_the_13_within_4_Å_eV": -0.25, "greatest_eV": {"here": 0.7, "at_the_same_sites_in_the_perfect_film": 0.72}, "number_over_+0.8_eV": {"here": 0, "at_the_same_sites_in_the_perfect_film": 0}}, "rough_addition_to_the_shifts_beside_the_defect_if_it_were_alone,_with_no_background_or_free_carriers,_as_a_point_charge_in_the_film's_calculated_static_permittivity_eV": -0.24, "mean_seconds_for_one_hole_on_16_vCPUs,_with_the_last_two_starting_from_r²SCAN's_orbitals": {"the start in PBEsol": 351, "r²SCAN": 474, "LAK": 456, "HSE06": 3280}, "run_times": ["r²SCAN ground state, with core levels and field gradients, in VASP, 2 runs (174 to 175 atoms): 493 to 1,147 s each on 16 vCPUs (AMD EPYC, Intel Xeon).", "single points with a core hole in r²SCAN, then LAK, then HSE06, in VASP, 2 runs (175 atoms): 4,156 to 4,972 s each on 16 vCPUs (AMD EPYC).", "LAK ground state, with core levels and field gradients, in VASP (175 atoms): 699 s on 16 vCPUs (AMD EPYC).", "HSE06 ground state, with core levels and field gradients, in VASP (175 atoms): 3,826 s on 16 vCPUs (Intel Xeon)."]}